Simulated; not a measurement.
{"material": "amorphous Al₀.₆Hf₀.₄O₁.₇ on Si", "family": "amorphous insulators on silicon, germanium and other cubic channels", "design": {"channel": "Si", "host": "Al", "guest": "Hf", "share": 0.4, "nitrogen": 0}, "what": "one periodic stack of amorphous Al₀.₆Hf₀.₄O₁.₇ and Si(001), with two interfaces", "formula": "Al28Hf19O96Si88", "method": "A stack is periodic, with two abrupt interfaces on Si(001), and has no native oxide, interlayer, hydrogen or fixed charge. The insulator has just enough extra anions to take the electrons of the faces' cut bonds. The insulator was melted and quenched between the faces by the learned potential PET-MAD, with every mass set to 25 u, under restraints that keep the channel whole, its back bonds free of anions, the anions apart and the film unpolarised. Then r²SCAN relaxed it for up to about eight steps at one k-point, with the channel's inner planes held, and lined up the two sides by the potentials at their atoms. The insulator's edges are medians over 6 cells of the glass alone, which PET-MAD quenched and r²SCAN relaxed. They are from PBE0 with 1/ε∞ of exact exchange, in one snapshot of PET-MAD's zero-point and 300 K vibrations. The channel's edges are HSE06's at r²SCAN's lattice, with the valence edge raised as spin–orbit coupling raises r²SCAN's. The code is our DFT code, but for the channel's lattice and spin–orbit shift and the glass's ε∞, which are VASP's.", "check_against_measurements": {"summary": "This method failed its check, against internal photoemission from one group on 12 channels and photoemission from seven groups on silicon. Between channels, a change in the insulator's conduction edge over the channel's valence edge was 0.68 eV off (root mean square), where 0.5 was allowed and predicting no change gives 0.70. A change of insulator was 0.69 eV off for electrons, against 0.64, and 0.87 for holes, against 0.92. Without silica, both were about twice as far off as predicting no change. Against internal photoemission, the conduction edges of insulators other than silica lay 0.5 eV too low on silicon, on average, and 0.5 eV too high on germanium. Barriers for holes were 0.7 eV too high on average, and Al₂O₃'s and HfO₂'s on silicon 0.9 to 2.3 eV too high. Nine of the alloy channels weren't compared, SiGe among them. The channel's gap, which the barrier for electrons subtracts, is unchecked, as are the density, the permittivity and the bonds.", "properties": {}}, "caveats": ["The potential feels no long-range field, and it sets where the ions near the interface end up, and so the interface's dipole. Melting eight pairs again in r²SCAN moved their mean barriers by up to 0.7 eV, and the standard errors leave that out.", "A stack has a gap if r²SCAN gives it over 0.3 eV at its one k-point. The others are averaged in, and the mean is unsound if they are the majority.", "By our own rule, a cell is partly crystallised if its cations' strongest Bragg peak is over half a perfect crystal's. Glassy ones have 0.15 to 0.4 of it, and some lie between.", "The hybrid's gaps of these glasses can miss those of real films by about 2 eV either way. Silica's is 9.9 eV against a measured 8.9 (Afanas'ev and Stesmans, 2000)."], "why_null": "On silicon, melts by this potential put the conduction edges of Al₂O₃, AlN and ZrO₂ 0.9 to 1.7 eV below those from internal photoemission, so such melts' barriers are left null where the cations are mostly Al or mostly Zr.", "against_photoemission": "This very pair wasn't compared. In the check's Al₂Hf₂O₇ on Si, the insulator's conduction edge over the channel's valence edge is 0.76 eV below one group's measured value, and the barrier for holes is 1.77 eV above one group's measured value. This design may miss by another amount.", "this_stack": {"electron_barrier_ev": null, "hole_barrier_ev": null, "r2scan_gap_at_one_k_point_ev": 1.244}, "mean_of_all_stacks": {"electron_barrier_ev": null, "hole_barrier_ev": null, "percent_with_a_gap": 100.0}, "partly_crystallised": false, "strongest_bragg_peak_of_the_cations": 0.273, "mean_atom_of_the_channel_faces": {"bonds_to_insulator_anions": 2.0, "bonds_to_insulator_cations": 0.0, "bonds_along_the_face": 0.0, "share_with_under_four_bonds": 0.0}, "largest_force_left_ev_angstrom": 0.089, "quench_ps": 13.8, "structure_from_learned_potential": {"lattice_angstrom": [[10.88, 0.0, 0.0], [0.0, 10.88, 0.0], [0.0, 0.0, 31.475]], "sites_fractional": [["Si", 0.9883, 0.9883, 0.4285], ["Si", 0.2686, 0.2974, 0.4392], ["Si", 0.0169, 0.5248, 0.4326], ["Si", 0.2349, 0.7188, 0.4307], ["Si", 0.53, 0.015, 0.4326], ["Si", 0.7265, 0.2314, 0.4365], ["Si", 0.482, 0.4959, 0.4293], ["Si", 0.7759, 0.7892, 0.4306], ["Si", 0.1247, 0.3808, 0.3901], ["Si", 0.3723, 0.1312, 0.3973], ["Si", 0.1303, 0.8726, 0.3899], ["Si", 0.3731, 0.6246, 0.3841], ["Si", 0.6254, 0.3756, 0.3915], ["Si", 0.8714, 0.1301, 0.3899], ["Si", 0.6327, 0.8853, 0.3852], ["Si", 0.8737, 0.6312, 0.3908], ["Si", 0.001, 0.2521, 0.3472], ["Si", 0.2544, 0.0047, 0.3488], ["Si", 0.0014, 0.7512, 0.3461], ["Si", 0.2473, 0.4983, 0.3438], ["Si", 0.4974, 0.2495, 0.3484], ["Si", 0.7564, 0.0071, 0.3434], ["Si", 0.5033, 0.7538, 0.3453], ["Si", 0.7502, 0.5012, 0.3477], ["Si", 0.125, 0.125, 0.3024], ["Si", 0.375, 0.375, 0.3024], ["Si", 0.125, 0.625, 0.3024], ["Si", 0.375, 0.875, 0.3024], ["Si", 0.625, 0.125, 0.3024], ["Si", 0.875, 0.375, 0.3024], ["Si", 0.625, 0.625, 0.3024], ["Si", 0.875, 0.875, 0.3024], ["Si", 0.0, 0.0, 0.2592], ["Si", 0.25, 0.25, 0.2592], ["Si", 0.0, 0.5, 0.2592], ["Si", 0.25, 0.75, 0.2592], ["Si", 0.5, 0.0, 0.2592], ["Si", 0.75, 0.25, 0.2592], ["Si", 0.5, 0.5, 0.2592], ["Si", 0.75, 0.75, 0.2592], ["Si", 0.125, 0.375, 0.216], ["Si", 0.375, 0.125, 0.216], ["Si", 0.125, 0.875, 0.216], ["Si", 0.375, 0.625, 0.216], ["Si", 0.625, 0.375, 0.216], ["Si", 0.875, 0.125, 0.216], ["Si", 0.625, 0.875, 0.216], ["Si", 0.875, 0.625, 0.216], ["Si", 0.0, 0.25, 0.1728], ["Si", 0.25, 0.0, 0.1728], ["Si", 0.0, 0.75, 0.1728], ["Si", 0.25, 0.5, 0.1728], ["Si", 0.5, 0.25, 0.1728], ["Si", 0.75, 0.0, 0.1728], ["Si", 0.5, 0.75, 0.1728], ["Si", 0.75, 0.5, 0.1728], ["Si", 0.125, 0.125, 0.1296], ["Si", 0.375, 0.375, 0.1296], ["Si", 0.125, 0.625, 0.1296], ["Si", 0.375, 0.875, 0.1296], ["Si", 0.625, 0.125, 0.1296], ["Si", 0.875, 0.375, 0.1296], ["Si", 0.625, 0.625, 0.1296], ["Si", 0.875, 0.875, 0.1296], ["Si", 0.0032, 0.9948, 0.085], ["Si", 0.2517, 0.2457, 0.0875], ["Si", 0.0042, 0.499, 0.0857], ["Si", 0.2494, 0.7464, 0.0836], ["Si", 0.5026, 0.0002, 0.0878], ["Si", 0.7486, 0.2469, 0.0849], ["Si", 0.5054, 0.4996, 0.0855], ["Si", 0.7536, 0.7442, 0.0861], ["Si", 0.1318, 0.3696, 0.0438], ["Si", 0.3763, 0.1206, 0.045], ["Si", 0.1226, 0.8708, 0.0382], ["Si", 0.3822, 0.6209, 0.0408], ["Si", 0.6289, 0.3764, 0.0403], ["Si", 0.8713, 0.1134, 0.0421], ["Si", 0.6259, 0.8731, 0.046], ["Si", 0.8794, 0.6213, 0.0412], ["Si", 0.9835, 0.2587, 0.005], ["Si", 0.2745, 0.9804, 0.9995], ["Si", 0.9799, 0.7593, 0.9939], ["Si", 0.283, 0.4658, 0.0006], ["Si", 0.4856, 0.2588, 0.002], ["Si", 0.7664, 0.964, 0.9988], ["Si", 0.4863, 0.7753, 0.0006], ["Si", 0.7818, 0.4748, 0.9964], ["Al", 0.7788, 0.2161, 0.8587], ["O", 0.1318, 0.8916, 0.5275], ["O", 0.0133, 0.1567, 0.6826], ["O", 0.2309, 0.523, 0.9579], ["O", 0.5233, 0.8157, 0.6472], ["Hf", 0.8584, 0.5451, 0.8924], ["O", 0.2125, 0.54, 0.6384], ["O", 0.6709, 0.9365, 0.5471], ["O", 0.4448, 0.0503, 0.6943], ["O", 0.0178, 0.8569, 0.7262], ["O", 0.0235, 0.2529, 0.7992], ["Al", 0.4854, 0.7341, 0.7801], ["Al", 0.4038, 0.7406, 0.6781], ["O", 0.726, 0.6069, 0.6321], ["O", 0.8675, 0.1132, 0.6268], ["O", 0.1955, 0.1842, 0.5585], ["O", 0.8754, 0.04, 0.7793], ["O", 0.8806, 0.3618, 0.9928], ["Al", 0.7855, 0.1629, 0.7589], ["O", 0.9713, 0.8731, 0.6432], ["Hf", 0.2844, 0.092, 0.8973], ["O", 0.9271, 0.4137, 0.6508], ["O", 0.3895, 0.8274, 0.8126], ["O", 0.4546, 0.5874, 0.669], ["O", 0.3756, 0.2198, 0.8594], ["O", 0.6002, 0.6985, 0.555], ["O", 0.2588, 0.3695, 0.7929], ["Al", 0.5844, 0.0824, 0.924], ["O", 0.0591, 0.0649, 0.4651], ["O", 0.4409, 0.2549, 0.6183], ["Al", 0.6821, 0.82, 0.928], ["Hf", 0.0329, 0.8076, 0.5818], ["O", 0.2338, 0.0476, 0.9554], ["O", 0.1912, 0.6122, 0.7218], ["Hf", 0.6192, 0.9784, 0.681], ["O", 0.1451, 0.744, 0.7909], ["O", 0.5256, 0.5855, 0.4682], ["O", 0.8608, 0.8535, 0.9813], ["O", 0.7593, 0.5751, 0.837], ["O", 0.3803, 0.3572, 0.9861], ["O", 0.9173, 0.1343, 0.8659], ["Al", 0.9906, 0.1072, 0.816], ["O", 0.0071, 0.6109, 0.6109], ["O", 0.1768, 0.6884, 0.5621], ["O", 0.4042, 0.8089, 0.5445], ["Hf", 0.8852, 0.3767, 0.523], ["Al", 0.6477, 0.568, 0.5822], ["O", 0.968, 0.519, 0.7805], ["Al", 0.5917, 0.3026, 0.6037], ["O", 0.9369, 0.6465, 0.6907], ["O", 0.6954, 0.9792, 0.9498], ["O", 0.2536, 0.1514, 0.7235], ["Al", 0.7695, 0.638, 0.7845], ["O", 0.6869, 0.3071, 0.6479], ["Al", 0.2596, 0.3361, 0.8474], ["O", 0.6389, 0.1609, 0.8786], ["O", 0.2263, 0.2917, 0.6461], ["Al", 0.8663, 0.5305, 0.6163], ["O", 0.6072, 0.8557, 0.8789], ["O", 0.0236, 0.4567, 0.9124], ["Hf", 0.7763, 0.0931, 0.5713], ["O", 0.1597, 0.237, 0.8778], ["Al", 0.4217, 0.5352, 0.8409], ["O", 0.7451, 0.8279, 0.6923], ["Hf", 0.9985, 0.2808, 0.9043], ["O", 0.887, 0.767, 0.5517], ["O", 0.8596, 0.2944, 0.7355], ["Al", 0.0182, 0.6513, 0.8077], ["O", 0.7798, 0.2949, 0.4789], ["O", 0.7913, 0.487, 0.5669], ["O", 0.197, 0.039, 0.6538], ["O", 0.8869, 0.8837, 0.4474], ["O", 0.4477, 0.0078, 0.9073], ["Al", 0.9874, 0.3669, 0.7635], ["O", 0.5443, 0.1885, 0.962], ["Hf", 0.8412, 0.2517, 0.6711], ["Al", 0.1714, 0.7791, 0.7329], ["O", 0.2814, 0.4886, 0.8664], ["O", 0.054, 0.0002, 0.5884], ["O", 0.4917, 0.1905, 0.7684], ["Hf", 0.0551, 0.0716, 0.5282], ["Hf", 0.3017, 0.4746, 0.7469], ["O", 0.206, 0.2942, 0.4859], ["Al", 0.1504, 0.2359, 0.6921], ["O", 0.2596, 0.9562, 0.8588], ["O", 0.3101, 0.7427, 0.4758], ["Hf", 0.3682, 0.4298, 0.6335], ["O", 0.3893, 0.3611, 0.7059], ["Al", 0.1472, 0.5402, 0.5835], ["O", 0.1248, 0.6246, 0.4455], ["Al", 0.9104, 0.8021, 0.6878], ["Hf", 0.1553, 0.61, 0.9103], ["Hf", 0.2937, 0.1381, 0.6099], ["O", 0.383, 0.3942, 0.4465], ["O", 0.0363, 0.7003, 0.9511], ["O", 0.4026, 0.0079, 0.5909], ["O", 0.0162, 0.6344, 0.8628], ["Hf", 0.6436, 0.6624, 0.6877], ["O", 0.6709, 0.2327, 0.5626], ["O", 0.6281, 0.1211, 0.4495], ["Al", 0.4082, 0.2, 0.7227], ["O", 0.7673, 0.5201, 0.9481], ["Al", 0.7961, 0.8606, 0.5196], ["O", 0.9316, 0.2123, 0.5462], ["O", 0.714, 0.7722, 0.4794], ["O", 0.3779, 0.8747, 0.9878], ["O", 0.5375, 0.4577, 0.5966], ["Al", 0.2239, 0.8903, 0.8071], ["O", 0.5658, 0.7499, 0.9579], ["O", 0.5176, 0.4107, 0.832], ["O", 0.8916, 0.752, 0.7908], ["O", 0.7218, 0.2214, 0.8062], ["O", 0.2676, 0.82, 0.6841], ["O", 0.2813, 0.7363, 0.9008], ["Al", 0.1954, 0.3386, 0.5389], ["O", 0.6445, 0.0163, 0.6225], ["O", 0.5017, 0.6555, 0.8643], ["O", 0.2489, 0.919, 0.7518], ["Hf", 0.5343, 0.2392, 0.8255], ["O", 0.1047, 0.38, 0.7193], ["O", 0.0223, 0.2023, 0.959], ["O", 0.4048, 0.5874, 0.7844], ["O", 0.8784, 0.0005, 0.5248], ["Al", 0.2805, 0.9918, 0.7019], ["Al", 0.2531, 0.7879, 0.5262], ["O", 0.7242, 0.1067, 0.7098], ["O", 0.0706, 0.9671, 0.8101], ["O", 0.2848, 0.4371, 0.5722], ["Al", 0.6581, 0.707, 0.8553], ["Hf", 0.0661, 0.5313, 0.6777], ["O", 0.956, 0.4718, 0.4754], ["Hf", 0.531, 0.8858, 0.586], ["O", 0.0616, 0.4278, 0.5516], ["O", 0.7135, 0.5835, 0.7356], ["Al", 0.9571, 0.8964, 0.7768], ["O", 0.7717, 0.7152, 0.8995], ["O", 0.5013, 0.7614, 0.7245], ["O", 0.6386, 0.7367, 0.7985], ["Hf", 0.5196, 0.7473, 0.4964], ["Al", 0.0185, 0.0365, 0.6419], ["O", 0.5003, 0.913, 0.4688], ["Hf", 0.4166, 0.8315, 0.8768], ["O", 0.8321, 0.3523, 0.8818]]}, "structure_after_r2scan": {"lattice_angstrom": [[10.88, 0.0, 0.0], [0.0, 10.88, 0.0], [0.0, 0.0, 31.475]], "sites_fractional": [["Si", 0.9857, 0.9863, 0.4283], ["Si", 0.269, 0.2965, 0.438], ["Si", 0.0161, 0.5229, 0.432], ["Si", 0.2322, 0.7159, 0.4302], ["Si", 0.529, 0.0143, 0.432], ["Si", 0.725, 0.2291, 0.4358], ["Si", 0.4809, 0.4946, 0.4288], ["Si", 0.7736, 0.7887, 0.4305], ["Si", 0.1242, 0.3798, 0.3899], ["Si", 0.371, 0.1304, 0.3975], ["Si", 0.129, 0.8715, 0.3903], ["Si", 0.3723, 0.6236, 0.3841], ["Si", 0.6251, 0.3748, 0.3916], ["Si", 0.8709, 0.1291, 0.3899], ["Si", 0.6306, 0.8841, 0.3851], ["Si", 0.8723, 0.6302, 0.3912], ["Si", 0.0005, 0.2511, 0.3468], ["Si", 0.2534, 0.0037, 0.3487], ["Si", 0.0003, 0.7504, 0.3461], ["Si", 0.2465, 0.4976, 0.3435], ["Si", 0.4968, 0.249, 0.3483], ["Si", 0.7556, 0.0059, 0.3433], ["Si", 0.5023, 0.7527, 0.345], ["Si", 0.7496, 0.5003, 0.3474], ["Si", 0.125, 0.125, 0.3024], ["Si", 0.375, 0.375, 0.3024], ["Si", 0.125, 0.625, 0.3024], ["Si", 0.375, 0.875, 0.3024], ["Si", 0.625, 0.125, 0.3024], ["Si", 0.875, 0.375, 0.3024], ["Si", 0.625, 0.625, 0.3024], ["Si", 0.875, 0.875, 0.3024], ["Si", 0.0, 0.0, 0.2592], ["Si", 0.25, 0.25, 0.2592], ["Si", 0.0, 0.5, 0.2592], ["Si", 0.25, 0.75, 0.2592], ["Si", 0.5, 0.0, 0.2592], ["Si", 0.75, 0.25, 0.2592], ["Si", 0.5, 0.5, 0.2592], ["Si", 0.75, 0.75, 0.2592], ["Si", 0.125, 0.375, 0.216], ["Si", 0.375, 0.125, 0.216], ["Si", 0.125, 0.875, 0.216], ["Si", 0.375, 0.625, 0.216], ["Si", 0.625, 0.375, 0.216], ["Si", 0.875, 0.125, 0.216], ["Si", 0.625, 0.875, 0.216], ["Si", 0.875, 0.625, 0.216], ["Si", 0.0, 0.25, 0.1728], ["Si", 0.25, 0.0, 0.1728], ["Si", 0.0, 0.75, 0.1728], ["Si", 0.25, 0.5, 0.1728], ["Si", 0.5, 0.25, 0.1728], ["Si", 0.75, 0.0, 0.1728], ["Si", 0.5, 0.75, 0.1728], ["Si", 0.75, 0.5, 0.1728], ["Si", 0.125, 0.125, 0.1296], ["Si", 0.375, 0.375, 0.1296], ["Si", 0.125, 0.625, 0.1296], ["Si", 0.375, 0.875, 0.1296], ["Si", 0.625, 0.125, 0.1296], ["Si", 0.875, 0.375, 0.1296], ["Si", 0.625, 0.625, 0.1296], ["Si", 0.875, 0.875, 0.1296], ["Si", 0.0013, 0.9961, 0.0852], ["Si", 0.2498, 0.2472, 0.0874], ["Si", 0.0032, 0.4998, 0.0858], ["Si", 0.2482, 0.748, 0.0838], ["Si", 0.5013, 0.0015, 0.0878], ["Si", 0.747, 0.2485, 0.0852], ["Si", 0.5037, 0.5014, 0.0856], ["Si", 0.7525, 0.7453, 0.0861], ["Si", 0.129, 0.3712, 0.0435], ["Si", 0.375, 0.1228, 0.045], ["Si", 0.1203, 0.8728, 0.0383], ["Si", 0.3796, 0.6228, 0.0408], ["Si", 0.6272, 0.378, 0.0406], ["Si", 0.8682, 0.1147, 0.0423], ["Si", 0.6234, 0.8733, 0.0459], ["Si", 0.8782, 0.6223, 0.0412], ["Si", 0.98, 0.2599, 0.0055], ["Si", 0.2718, 0.9834, 0.0002], ["Si", 0.9766, 0.7616, 0.9946], ["Si", 0.28, 0.4683, 0.001], ["Si", 0.4828, 0.2624, 0.0025], ["Si", 0.7633, 0.9652, 0.999], ["Si", 0.4826, 0.7777, 0.0006], ["Si", 0.7801, 0.4761, 0.9974], ["Al", 0.7737, 0.2184, 0.8589], ["O", 0.1251, 0.8866, 0.5274], ["O", 0.0093, 0.1544, 0.6824], ["O", 0.2277, 0.5268, 0.9581], ["O", 0.5193, 0.8142, 0.6474], ["Hf", 0.8522, 0.5471, 0.8933], ["O", 0.2063, 0.5342, 0.6384], ["O", 0.6662, 0.9331, 0.5466], ["O", 0.4423, 0.0494, 0.6953], ["O", 0.0103, 0.8541, 0.7263], ["O", 0.0219, 0.2474, 0.7986], ["Al", 0.4776, 0.735, 0.7804], ["Al", 0.3991, 0.7404, 0.6783], ["O", 0.7202, 0.6032, 0.6319], ["O", 0.8663, 0.1108, 0.6258], ["O", 0.1951, 0.1836, 0.5574], ["O", 0.8689, 0.038, 0.7797], ["O", 0.8769, 0.3613, 0.991], ["Al", 0.7808, 0.1623, 0.7589], ["O", 0.9666, 0.8719, 0.6427], ["Hf", 0.2798, 0.0947, 0.8977], ["O", 0.9202, 0.4108, 0.6508], ["O", 0.3826, 0.8291, 0.8128], ["O", 0.4481, 0.5869, 0.6683], ["O", 0.3712, 0.2214, 0.8588], ["O", 0.594, 0.6964, 0.5556], ["O", 0.2551, 0.3702, 0.7927], ["Al", 0.5793, 0.0866, 0.9244], ["O", 0.0539, 0.0622, 0.4659], ["O", 0.4346, 0.2513, 0.6174], ["Al", 0.6756, 0.8235, 0.9278], ["Hf", 0.03, 0.806, 0.5813], ["O", 0.2306, 0.0494, 0.9557], ["O", 0.1827, 0.613, 0.7215], ["Hf", 0.6151, 0.9766, 0.6807], ["O", 0.1393, 0.7438, 0.7912], ["O", 0.5247, 0.585, 0.4678], ["O", 0.8581, 0.8562, 0.9814], ["O", 0.7522, 0.5776, 0.8371], ["O", 0.3776, 0.3605, 0.9861], ["O", 0.9115, 0.1362, 0.8664], ["Al", 0.9842, 0.1046, 0.8169], ["O", 0.0032, 0.6072, 0.6106], ["O", 0.1744, 0.686, 0.5626], ["O", 0.3992, 0.8081, 0.5443], ["Hf", 0.8824, 0.375, 0.5222], ["Al", 0.6431, 0.5648, 0.5817], ["O", 0.9728, 0.5139, 0.7803], ["Al", 0.586, 0.2974, 0.6031], ["O", 0.9285, 0.6448, 0.689], ["O", 0.6909, 0.9821, 0.9498], ["O", 0.2511, 0.1524, 0.7238], ["Al", 0.7592, 0.6407, 0.7849], ["O", 0.681, 0.2974, 0.6473], ["Al", 0.2541, 0.3361, 0.8474], ["O", 0.6334, 0.1644, 0.8788], ["O", 0.2218, 0.2868, 0.6454], ["Al", 0.8613, 0.5285, 0.6161], ["O", 0.6013, 0.8582, 0.8784], ["O", 0.0171, 0.4585, 0.9138], ["Hf", 0.77, 0.0894, 0.5713], ["O", 0.1544, 0.2403, 0.8784], ["Al", 0.414, 0.5371, 0.8408], ["O", 0.7394, 0.8261, 0.6921], ["Hf", 0.9931, 0.283, 0.9053], ["O", 0.882, 0.7642, 0.5527], ["O", 0.8573, 0.2918, 0.7353], ["Al", 0.0136, 0.6482, 0.8076], ["O", 0.7769, 0.2929, 0.4787], ["O", 0.7869, 0.4834, 0.5669], ["O", 0.1936, 0.037, 0.6553], ["O", 0.8831, 0.8841, 0.4483], ["O", 0.443, 0.0115, 0.9075], ["Al", 0.9864, 0.3623, 0.7632], ["O", 0.5414, 0.1934, 0.962], ["Hf", 0.8368, 0.2477, 0.6709], ["Al", 0.1655, 0.7796, 0.7332], ["O", 0.2749, 0.4887, 0.866], ["O", 0.0618, 0.9992, 0.5891], ["O", 0.4883, 0.1954, 0.7685], ["Hf", 0.0524, 0.0709, 0.5284], ["Hf", 0.2939, 0.4744, 0.7465], ["O", 0.2044, 0.2922, 0.4846], ["Al", 0.1472, 0.2332, 0.6917], ["O", 0.2546, 0.9597, 0.859], ["O", 0.3072, 0.7419, 0.4755], ["Hf", 0.3639, 0.4266, 0.6327], ["O", 0.3837, 0.3621, 0.7056], ["Al", 0.1433, 0.5371, 0.5833], ["O", 0.1236, 0.622, 0.4464], ["Al", 0.9044, 0.8008, 0.6871], ["Hf", 0.1487, 0.6117, 0.9111], ["Hf", 0.2869, 0.1332, 0.6095], ["O", 0.3832, 0.3928, 0.4469], ["O", 0.0304, 0.7039, 0.9508], ["O", 0.4, 0.0042, 0.5924], ["O", 0.0098, 0.6326, 0.8625], ["Hf", 0.6379, 0.6605, 0.6874], ["O", 0.6636, 0.2273, 0.5618], ["O", 0.6277, 0.1186, 0.4496], ["Al", 0.4049, 0.2014, 0.7227], ["O", 0.7628, 0.5239, 0.9492], ["Al", 0.793, 0.8576, 0.5196], ["O", 0.9281, 0.2104, 0.5456], ["O", 0.7111, 0.7698, 0.4794], ["O", 0.3746, 0.8775, 0.9879], ["O", 0.5344, 0.4533, 0.5968], ["Al", 0.2174, 0.8902, 0.808], ["O", 0.5574, 0.7539, 0.9567], ["O", 0.513, 0.4149, 0.8316], ["O", 0.886, 0.7487, 0.7906], ["O", 0.7184, 0.223, 0.8062], ["O", 0.2638, 0.8201, 0.6854], ["O", 0.2743, 0.7378, 0.9], ["Al", 0.1942, 0.3374, 0.5375], ["O", 0.6442, 0.0118, 0.6223], ["O", 0.4941, 0.6583, 0.8638], ["O", 0.2406, 0.9206, 0.7527], ["Hf", 0.53, 0.2439, 0.8256], ["O", 0.1018, 0.3776, 0.7186], ["O", 0.0206, 0.2038, 0.9593], ["O", 0.3969, 0.5886, 0.7841], ["O", 0.8774, 0.9951, 0.5274], ["Al", 0.2773, 0.9922, 0.7031], ["Al", 0.2486, 0.7851, 0.5258], ["O", 0.72, 0.1041, 0.71], ["O", 0.0627, 0.9638, 0.811], ["O", 0.2817, 0.4359, 0.5717], ["Al", 0.6514, 0.709, 0.8556], ["Hf", 0.0593, 0.5297, 0.6774], ["O", 0.9543, 0.4686, 0.4748], ["Hf", 0.5273, 0.8812, 0.5856], ["O", 0.0595, 0.4248, 0.5513], ["O", 0.7064, 0.5844, 0.736], ["Al", 0.9505, 0.8941, 0.7771], ["O", 0.7647, 0.7174, 0.8995], ["O", 0.4959, 0.7598, 0.7247], ["O", 0.6308, 0.7399, 0.7987], ["Hf", 0.5154, 0.747, 0.4954], ["Al", 0.0161, 0.0342, 0.6418], ["O", 0.4971, 0.9135, 0.4687], ["Hf", 0.4104, 0.8341, 0.8775], ["O", 0.8271, 0.3549, 0.8815]]}, "definitions": "The barrier for holes is the channel's valence edge less the insulator's, and that for electrons is the insulator's conduction edge less the channel's. By our own rule, the glass's valence edge passes over one filled level for every 20 anions, which in oxides usually puts it 0.2 to 0.7 eV under the highest, and with nitrogen can put it further. Its conduction edge passes over up to as many empty levels that are spread over fewer than ten atoms.", "run_times": ["r²SCAN and HSE06 on the channel's crystal in our DFT code (8 atoms): 26 s on 16 vCPUs (Intel Xeon).", "melt, quench and vibrations of the glass with PET-MAD, 6 runs (108 atoms): 1,012 to 2,528 s each on 4 vCPUs (AMD EPYC, Intel Xeon).", "r²SCAN relaxation of the glass in our DFT code, 6 runs (108 atoms): 90 to 277 s each on 16 vCPUs (AMD EPYC, Intel Xeon).", "levels of the glass in our DFT code, once with HSE06 and twice with dielectric-dependent PBE0, 6 runs (108 atoms): 257 to 540 s each on 16 vCPUs (AMD EPYC, Intel Xeon).", "melt and quench of the insulator on the channel with PET-MAD, 10 runs (231 atoms): 638 to 1,992 s each on 16 vCPUs (AMD EPYC, Intel Xeon).", "r²SCAN relaxation of the stack in our DFT code, 10 runs (231 atoms): 104 to 374 s each on 16 vCPUs (AMD EPYC, Intel Xeon)."]}